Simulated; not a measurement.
{"title": "On SnF₄(001), Al(CH₃)₃ hands one CH₃ to one Sn atom, and leaves with one of the surface's halogen atoms", "sort": "barrier of a ligand exchange", "process": "A model of a step in thermal atomic layer etching. Materials and reagents are varied systematically, so this pair needn't be a known or workable etch.", "equation": "F* + Al(CH₃)₃ → CH₃* + AlF(CH₃)₂", "notation": "A star marks what is bound to the surface. Each gas is the one written molecule, though some would condense or form dimers, as those of Al and Ga do strongly.", "surface": "SnF₄(001). The reacting atom is one of the top Sn atoms, chosen for its low coordination. It starts with 6 F as neighbours, of which 2 F are terminal. Only paths that hand the ligand to that atom were searched.", "series": [{"series": "On fluorides and fluorinated surfaces, Al(CH₃)₃ hands one CH₃ to a metal atom, and leaves with one of the surface's halogen atoms", "what_changes": "the surface", "here": "SnF₄(001)"}, {"series": "On SnF₄(001), a reagent hands one CH₃ to one Sn atom, and leaves with one of the surface's halogen atoms", "what_changes": "the reagent", "here": "Al(CH₃)₃"}, {"series": "On SnF₄(001), M(CH₃)₃ hands one CH₃ to one Sn atom, and leaves with one of the surface's halogen atoms", "what_changes": "the central atom M", "here": "Al"}, {"series": "On SnF₄(001), a compound of Al hands one CH₃ to one Sn atom, and leaves with one of the surface's halogen atoms", "what_changes": "the ligands that stay", "here": "Al(CH₃)₃"}, {"series": "On SnF₄(001), Al(CH₃)₂L hands one L to one Sn atom, and leaves with one of the surface's halogen atoms", "what_changes": "the ligand L", "here": "CH₃"}, {"series": "On SnF₄(001), Al(CH₃)₃ hands one CH₃ after another to one Sn atom", "what_changes": "the number that the atom has already", "here": 0}, {"series": "On SnF₄(001), AlL₃ hands one L to one Sn atom, and leaves with one of the surface's halogen atoms", "what_changes": "the ligand L", "here": "CH₃"}], "method": {"slab": "The slab was cut from the crystal, at r²SCAN+rVV10's lattice, as a stoichiometric and nonpolar one whose ending the learned potential PET-MAD chose. Both its sides were relaxed in r²SCAN+rVV10 before its lowest atoms were held. For this record DFT relaxed all but the 40 held atoms of the slab's 150 (Sn₃₀F₁₂₀), in a periodic cell of 12.84 by 12.84 Å at 90° (1.65 nm²) that is 27.5 Å high.", "dft": "Plane-wave PAW DFT, with a cutoff of 570 eV (around which the plane waves fade out), the Γ point alone, Gaussian smearing of 0.02 eV and a dipole correction. Each gas is one molecule in a box, at the same cutoff. Structures were converged on r²SCAN+rVV10's own forces, to 0.03 eV/Å unless a doubt says otherwise, by our optimiser, in which a learned potential only chooses the next point. Each energy is then a single point with a search for lower electronic states, magnetic ones included. The values in HSE06-D3(BJ), rev-vdW-DF2 and RPBE are such single points on r²SCAN+rVV10's structures, and not those methods' own minima or saddles. RPBE has no dispersion term, so can put a state that dispersion binds, as it does a large adsorbed molecule, far too high.", "search": "Paths were searched with the potential PET-MAD (PET-MAD-S 1.6, learned from r²SCAN without spin), with D3(BJ) added. From 45 choices of reacting atoms it relaxed 224 poses with the bonds half made, tried to climb from 32 of them to saddles, and drove the bonds from 20 other starts, and found 6 paths, repeats included. The choices were of these sorts: Al goes to a terminal F of the same Sn atom; Al goes to a terminal F that isn't bonded to that Sn atom; Al goes to a bridging F of the same Sn atom. One of the lowest paths was then tried in DFT. Each saddle has a negative curvature in DFT, and was followed down on both sides. A lower path, or another reaction altogether, may exist. Any barrier between the gas and the path's start wasn't searched for in DFT. Where a path's products lie above its saddle, it was ranked mostly by their energy in the potential. The potential also searched for deeper bound states, from about 30 starts in which the ligand had already passed. In r²SCAN+rVV10, none had a rise to the products over 0.1 eV above the path's largest.", "zero_point_terms": "They are harmonic, from the vibrations of 20 atoms at and around the reacting bonds, with all the others held.", "warnings": "The optimiser's points go through the program's interface for dynamics, which can warn of a trajectory's energy whenever the search jumps to an unrelated structure. A real change of electronic state at a given structure shows against its single point, and is then listed as a doubt."}, "known_errors": ["This sort missed our check against the temperatures at which chlorosilanes begin to exchange Cl for F on fluoride powders, which tests only an order. Over 14 cases, the path's highest point over the free reagent in r²SCAN+rVV10 put 16 of 22 like pairs (73%) in the measured order, where the mark was 75% and chance gives 50%. No other reagent or sort of surface was tested. Si(CH₃)₄, which doesn't react, lay above SiCl₄ on 5 of the 5 fluorides that have both values, where the mark was 5 of 6. No single step's measured barrier was found.", "A search with twice the effort and another seed led DFT to a highest saddle or a product over 0.1 eV lower in 8 of 28 repeated cases (by up to 1.19 eV), and to another sort of outcome in 3. On bare oxides alone, it found a lower one in 4 of 7. A finer k-mesh changed 14 cases' energies by 0.003 eV on average (0.4% of their mean size), and by at most 0.01.", "Molecules and crystals passed our check of the changes between like cases, against measured or tabulated enthalpies, which include the vibrations that these energies lack. r²SCAN+rVV10's mean errors, with their shares of the enthalpies' mean size, were 0.17 eV (5%) for 19 sublimations of halides, 0.10 eV (9%) for 13 gaseous dimers and adducts, 0.31 eV (33%) for 9 gas reactions that each exchange two to four F for Cl (half of it from InF₃ alone) and 0.33 eV (35%) for 4 reactions that form gaseous acetylacetonates. In the first two groups its values mostly lie above the enthalpies. On r²SCAN+rVV10's structures the four shares were 4, 8, 50 and 52% in HSE06-D3(BJ); 11, 10, 39 and 46% in rev-vdW-DF2; 43, 42, 41 and 53% in RPBE; 4, 5, 35 and 24% in ωB97M-V.", "Energies are electronic ones, extrapolated to no smearing, with no zero-point, thermal or entropy terms and no spin–orbit coupling. They hold for this slab and coverage, and the slab's size wasn't varied for this case."], "doubts": ["Some of these results are doubtful; see the notes after them."], "reacting_bonds": {"site_and_mechanism": "Al goes to a terminal F of the same Sn atom", "bonds_to_form": ["C160–Sn13", "Al151–F79"], "bonds_to_break": ["Al151–C160"], "bonds_free_to_break_or_stay": ["F79–Sn13"]}, "outcome": "One saddle was found on the path. The step's largest rise is from the path's end to the products apart.", "values": [{"quantity": "barrier", "definition": "The energy of the saddle less that of the path's start.", "eV": {"r²SCAN+rVV10": 0.29, "HSE06-D3(BJ)": 0.27, "rev-vdW-DF2": 0.44, "RPBE": 0.57}, "agreement": "The slab's 3 methods with dispersion span 0.17 eV, or 59% of r²SCAN+rVV10's value.", "zero_point_term_to_add_eV": {"r²SCAN+rVV10": 0.03}}, {"quantity": "saddle's energy from the gas", "definition": "The energy of the saddle less that of the reactants apart. It's negative where the saddle lies below the gas's level.", "eV": {"r²SCAN+rVV10": -0.46, "HSE06-D3(BJ)": -0.24, "rev-vdW-DF2": -0.24, "RPBE": 0.83}, "agreement": "The slab's 3 methods with dispersion agree on the sign, and span 0.22 eV, or 48% of r²SCAN+rVV10's value. RPBE, without dispersion, has the opposite sign to r²SCAN+rVV10.", "zero_point_term_to_add_eV": {"r²SCAN+rVV10": 0.07}}, {"quantity": "reverse barrier", "definition": "The energy of the saddle less that of the path's end.", "eV": {"r²SCAN+rVV10": 2.62, "HSE06-D3(BJ)": 2.75, "rev-vdW-DF2": 2.74, "RPBE": 2.84}, "agreement": "The slab's 3 methods with dispersion span 0.13 eV, or 5% of r²SCAN+rVV10's value.", "zero_point_term_to_add_eV": {"r²SCAN+rVV10": -0.06}}, {"quantity": "largest rise", "definition": "Each method's own largest rise from one state to a later one, between the reactants and the products, among the states that it calculated. In r²SCAN+rVV10 it's from the path's end to the products apart.", "eV": {"r²SCAN+rVV10": 1.09, "HSE06-D3(BJ)": 0.91, "rev-vdW-DF2": 0.9, "RPBE": 0.83}, "agreement": "The slab's 3 methods with dispersion span 0.19 eV, or 17% of r²SCAN+rVV10's value.", "zero_point_term_to_add_eV": {"r²SCAN+rVV10": -0.07}}, {"quantity": "adsorption energy", "definition": "The energy of the path's start less that of the reactants apart. It's negative where the gas binds. That state is a chemically bound adduct, with Al151–F79 formed. Only places near the reacting sites were searched.", "eV": {"r²SCAN+rVV10": -0.76, "HSE06-D3(BJ)": -0.5, "rev-vdW-DF2": -0.67, "RPBE": 0.26}, "agreement": "The slab's 3 methods with dispersion agree on the sign, and span 0.26 eV, or 34% of r²SCAN+rVV10's value. RPBE, without dispersion, has the opposite sign to r²SCAN+rVV10.", "zero_point_term_to_add_eV": {"r²SCAN+rVV10": 0.04}}, {"quantity": "reaction energy", "definition": "The energy of the products apart less that of the reactants apart. It's negative where the step releases energy. The surface after was relaxed from this path's end, and may not be in its lowest form.", "eV": {"r²SCAN+rVV10": -2.0, "HSE06-D3(BJ)": -2.07, "rev-vdW-DF2": -2.07, "RPBE": -1.84}, "agreement": "The slab's 3 methods with dispersion agree on the sign, and span 0.07 eV, or 3% of r²SCAN+rVV10's value. RPBE, without dispersion, has the same sign as r²SCAN+rVV10.", "zero_point_term_to_add_eV": {"r²SCAN+rVV10": 0.05}}, {"quantity": "reaction energy before anything leaves", "definition": "The energy of the path's end less that of the reactants apart.", "eV": {"r²SCAN+rVV10": -3.08, "HSE06-D3(BJ)": -2.98, "rev-vdW-DF2": -2.97, "RPBE": -2.0}, "agreement": "The slab's 3 methods with dispersion agree on the sign, and span 0.11 eV, or 4% of r²SCAN+rVV10's value. RPBE, without dispersion, has the same sign as r²SCAN+rVV10.", "zero_point_term_to_add_eV": {"r²SCAN+rVV10": 0.13}}, {"quantity": "desorption energy of what leaves", "definition": "The energy of the products apart less that of the path's end. It includes the surface's relaxation afterwards, and no barrier to it was searched for.", "eV": {"r²SCAN+rVV10": 1.09, "HSE06-D3(BJ)": 0.91, "rev-vdW-DF2": 0.9, "RPBE": 0.16}, "agreement": "The slab's 3 methods with dispersion agree on the sign, and span 0.19 eV, or 17% of r²SCAN+rVV10's value. RPBE, without dispersion, has the same sign as r²SCAN+rVV10.", "zero_point_term_to_add_eV": {"r²SCAN+rVV10": -0.07}}], "rate_constants": {"about": "log₁₀ of rates in s⁻¹ over one saddle at one site, by harmonic transition-state theory. Each takes its method's energies, and r²SCAN+rVV10's quantum vibrations of the atoms that the zero-point terms cover, with those under 50 cm⁻¹ raised to that. The spread is that of the methods with dispersion. It isn't the whole error, since tunnelling, other paths, anharmonic motion and the other atoms' entropy are left out. None is given where a barrier is too low for the theory, or from a molecule that the method binds by under 3kT. They haven't been checked against measurements, and aren't rates of growth or etching.", "tables": [{"of": "From the gas over the saddle. It's for a free site and an ideal gas at 1 Torr, and holds while adsorbed molecules mostly desorb again. None is given where they would mostly fill the site.", "rates": [{"celsius": 150, "log10_per_second": {"r²SCAN+rVV10": 3.5, "HSE06-D3(BJ)": 0.8, "rev-vdW-DF2": 0.8, "RPBE": -11.9}, "spread_in_decades": 2.7}, {"celsius": 250, "log10_per_second": {"r²SCAN+rVV10": 2.6, "HSE06-D3(BJ)": 0.5, "rev-vdW-DF2": 0.5, "RPBE": -9.9}, "spread_in_decades": 2.1}, {"celsius": 350, "log10_per_second": {"r²SCAN+rVV10": 2.1, "HSE06-D3(BJ)": 0.2, "rev-vdW-DF2": 0.3, "RPBE": -8.4}, "spread_in_decades": 1.9}]}, {"of": "From the path's start over the saddle. The molecule can desorb instead, so this doesn't rank gases by how readily they react. Another stretch of the step rises by more than this barrier, so the whole step can be slower.", "rates": [{"celsius": 150, "log10_per_second": {"r²SCAN+rVV10": 8.4, "HSE06-D3(BJ)": 8.7, "rev-vdW-DF2": 6.7, "RPBE": null}, "spread_in_decades": 2.0}, {"celsius": 250, "log10_per_second": {"r²SCAN+rVV10": 9.1, "HSE06-D3(BJ)": 9.4, "rev-vdW-DF2": 7.7, "RPBE": null}, "spread_in_decades": 1.7}, {"celsius": 350, "log10_per_second": {"r²SCAN+rVV10": 9.6, "HSE06-D3(BJ)": 9.8, "rev-vdW-DF2": 8.4, "RPBE": null}, "spread_in_decades": 1.4}]}, {"of": "Backwards from the path's end over the saddle. The molecule can desorb instead, so this doesn't rank gases by how readily they react.", "rates": [{"celsius": 150, "log10_per_second": {"r²SCAN+rVV10": -18.2, "HSE06-D3(BJ)": -19.6, "rev-vdW-DF2": -19.5, "RPBE": null}, "spread_in_decades": 1.4}, {"celsius": 250, "log10_per_second": {"r²SCAN+rVV10": -12.3, "HSE06-D3(BJ)": -13.5, "rev-vdW-DF2": -13.4, "RPBE": null}, "spread_in_decades": 1.2}, {"celsius": 350, "log10_per_second": {"r²SCAN+rVV10": -8.3, "HSE06-D3(BJ)": -9.3, "rev-vdW-DF2": -9.2, "RPBE": null}, "spread_in_decades": 1.0}]}]}, "notes": ["The bond Al151–F79 is already made at the path's start, so the reagent is chemically bound there, and any barrier to that bond's forming is unknown."], "states": {"about": "All of these are r²SCAN+rVV10's, unless a key names another method. An atom's number is its place in the cell, and a bonded neighbour is any atom within about 1.3 times the sum of the covalent radii, which at a saddle can be a mere contact. Energies count from the surface before the step, with any arriving gas far away. An imaginary wavenumber is from DFT's curvature along a direction that the optimiser's model gave, so its size is a lower limit. Stiff vibrations are the harmonic ones above 1300 cm⁻¹, of the atoms around the reacting bonds alone. A slab's gap and edges are those of the whole thin slab at its k-points, surface states and underside included, so they aren't the material's own. Where a molecule has no bound empty level, its LUMO is a state of its box. The dipole is the whole cell's, and is positive where its positive end is on top.", "in_order": [{"state": "the surface before the step", "is": "a minimum", "lengths_Å": {"F79–Sn13": 1.87}, "bonded_neighbours_Å": {"Sn13": "F79 1.87, F80 1.89, F117 2.03, F78 2.03, F83 2.03, F92 2.03", "F79": "Sn13 1.87"}, "bader_charges_e": {"Sn13": 2.87, "F79": -0.66}, "gap_eV": {"r²SCAN+rVV10": 4.47, "HSE06-D3(BJ)": 5.94}, "band_edges_from_the_vacuum_eV": {"r²SCAN+rVV10": {"highest_filled": -11.32, "lowest_empty": -6.85}, "HSE06-D3(BJ)": {"highest_filled": -12.55, "lowest_empty": -6.61}}, "dipole_e_Å": 0.0}, {"state": "the arriving gas", "is": "a molecule of AlC₃H₉", "lengths_Å": {"Al151–C160": 1.95}, "bonded_neighbours_Å": {"Al151": "C152 1.95, C156 1.95, C160 1.95", "C160": "H163 1.09, H161 1.09, H162 1.10, Al151 1.95"}, "bader_charges_e": {"Al151": 2.35, "C160": -0.75}, "homo_lumo_gap_eV": {"r²SCAN+rVV10": 5.76, "HSE06-D3(BJ)": 6.42}}, {"state": "the path's start", "is": "a minimum", "energy_eV": -0.76, "lengths_Å": {"C160–Sn13": 4.09, "Al151–F79": 1.99, "Al151–C160": 1.97, "F79–Sn13": 1.94}, "bonded_neighbours_Å": {"Sn13": "F80 1.89, F79 1.94, F117 2.01, F78 2.01, F92 2.01, F83 2.02", "F79": "Sn13 1.94, Al151 1.99", "Al151": "C152 1.97, C160 1.97, C156 1.98, F79 1.99", "C160": "H161 1.09, H162 1.09, H163 1.10, Al151 1.97"}, "bader_charges_e": {"Sn13": 2.87, "F79": -0.78, "Al151": 2.4, "C160": -0.7, "sum over the atoms from the gas": 0.27}, "gap_eV": {"r²SCAN+rVV10": 0.11, "HSE06-D3(BJ)": 0.3}, "dipole_e_Å": 0.36}, {"state": "the saddle", "is": "a saddle", "energy_eV": -0.46, "lengths_Å": {"C160–Sn13": 3.13, "Al151–F79": 1.96, "Al151–C160": 2.01, "F79–Sn13": 1.96}, "angles_deg": {"Al151–C160–Sn13": 75, "F79–Sn13–C160": 64, "C160–Al151–F79": 93, "Sn13–F79–Al151": 112}, "imaginary_wavenumber_per_cm": 130, "bonded_neighbours_Å": {"Sn13": "F80 1.90, F79 1.96, F78 2.02, F83 2.03, F92 2.04, F117 2.06", "F79": "Al151 1.96, Sn13 1.96", "Al151": "C156 1.94, C152 1.96, C160 2.01, F79 1.96", "C160": "H163 1.09, H161 1.09, H162 1.10, Al151 2.01"}, "bader_charges_e": {"Sn13": 2.83, "F79": -0.78, "Al151": 2.41, "C160": -0.71}, "gap_eV": {"r²SCAN+rVV10": 0.37, "HSE06-D3(BJ)": 1.15}, "dipole_e_Å": 0.27}, {"state": "the path's end", "is": "a minimum", "energy_eV": -3.08, "lengths_Å": {"C160–Sn13": 2.1, "Al151–F79": 1.76, "Al151–C160": 3.61, "F79–Sn13": 2.44}, "bonded_neighbours_Å": {"Sn13": "F80 1.90, F117 2.10, F83 2.16, F92 2.17, F78 2.19, F79 2.44, C160 2.10", "F79": "Al151 1.76, Sn13 2.44", "Al151": "F79 1.76, F94 1.90, C156 1.93, C152 1.95", "C160": "H162 1.08, H163 1.09, H161 1.09, Sn13 2.10"}, "bader_charges_e": {"Sn13": 2.44, "F79": -0.88, "Al151": 2.46, "C160": -0.35}, "gap_eV": {"r²SCAN+rVV10": 0.94, "HSE06-D3(BJ)": 1.82}, "dipole_e_Å": 0.67, "other_bonds_since_the_reactants": "F94–Al151 formed"}, {"state": "the surface after the step", "is": "a minimum", "lengths_Å": {"C160–Sn13": 2.1}, "stiff_vibrations_per_cm": [1437, 1449, 3056, 3171, 3173], "bonded_neighbours_Å": {"Sn13": "F80 1.89, F117 2.09, F78 2.09, F83 2.09, F92 2.09, C160 2.10", "C160": "H162 1.09, H161 1.09, H163 1.09, Sn13 2.10"}, "bader_charges_e": {"Sn13": 2.47, "C160": -0.37}, "gap_eV": {"r²SCAN+rVV10": 3.84, "HSE06-D3(BJ)": 4.76}, "band_edges_from_the_vacuum_eV": {"r²SCAN+rVV10": {"highest_filled": -10.12, "lowest_empty": -6.28}, "HSE06-D3(BJ)": {"highest_filled": -10.79, "lowest_empty": -6.03}}, "dipole_e_Å": 0.51}, {"state": "the leaving gas", "is": "a molecule of AlC₂H₆F", "lengths_Å": {"Al151–F79": 1.66}, "bonded_neighbours_Å": {"F79": "Al151 1.66", "Al151": "F79 1.66, C156 1.94, C152 1.94"}, "bader_charges_e": {"F79": -0.89, "Al151": 2.41}, "homo_lumo_gap_eV": {"r²SCAN+rVV10": 6.15, "HSE06-D3(BJ)": 6.68}}]}, "structures": {"about": "Positions in Å of the reacting groups and the atoms that hold them, with the vacuum along +z. The minima and saddles are r²SCAN+rVV10's. The slab is periodic in its plane, so two bonded atoms may be printed a cell apart.", "the path's start": "Sn13 6.42 0.00 15.46; F78 7.05 1.91 15.59; F79 6.27 0.05 17.39; F80 6.45 -0.01 13.57; F83 8.33 -0.63 15.64; F92 5.79 -1.91 15.59; F94 5.06 -3.84 17.42; F117 4.51 0.64 15.51; Al151 7.42 -0.33 18.97; C152 7.73 -2.24 18.62; H153 6.91 -2.87 18.96; H154 7.85 -2.43 17.54; H155 8.65 -2.61 19.09; C156 6.07 0.13 20.35; H157 6.56 0.07 21.33; H158 5.70 1.15 20.21; H159 5.24 -0.57 20.32; C160 8.81 1.03 18.61; H161 8.53 2.02 18.97; H162 9.77 0.77 19.06; H163 8.99 1.12 17.53", "the saddle": "Sn13 6.46 0.01 15.72; F78 6.91 1.99 15.73; F79 5.80 -0.22 17.55; F80 6.48 0.06 13.82; F83 8.32 -0.78 15.56; F92 5.81 -1.92 15.57; F94 5.06 -3.86 17.40; F117 4.51 0.66 15.53; Al151 7.26 -0.49 18.83; C152 7.71 -2.36 18.44; H153 6.97 -3.04 18.86; H154 7.77 -2.58 17.37; H155 8.68 -2.63 18.87; C156 6.57 0.04 20.57; H157 7.36 0.01 21.32; H158 6.16 1.05 20.58; H159 5.78 -0.64 20.91; C160 8.40 0.94 17.99; H161 8.01 1.91 18.31; H162 9.27 0.71 18.63; H163 8.85 1.08 17.01", "the path's end": "Sn13 6.36 -0.06 15.95; F78 7.01 1.96 15.40; F79 4.74 -1.22 17.36; F80 6.24 -0.17 14.06; F83 8.41 -0.63 15.58; F92 6.20 -2.20 15.65; F94 4.90 -3.85 17.38; F117 4.48 0.84 15.72; Al151 4.97 -2.42 18.62; C152 6.82 -2.65 19.18; H153 6.92 -3.66 19.59; H154 7.57 -2.59 18.38; H155 7.15 -1.97 19.97; C156 3.44 -2.51 19.80; H157 3.76 -2.59 20.85; H158 2.81 -1.62 19.72; H159 2.79 -3.37 19.60; C160 6.93 0.52 17.89; H161 6.05 0.98 18.34; H162 7.24 -0.36 18.43; H163 7.74 1.24 17.78"}, "notes_on_the_results": {"doubts": ["The highest saddle lies 0.9 eV above the top of the potential's best path. Either the potential is that far off here, or DFT has lost a lower route.", "In the path's start the gap has closed, or nearly, so electrons have probably moved in a way that this functional and cell describe poorly."]}, "run_times": ["search for a molecule's low forms with the learned potential OrbMol-v2, 2 runs (10 to 13 atoms): 18 s each on 8 vCPUs (AMD EPYC).", "search for the step's paths with the learned potential PET-MAD and D3(BJ) (163 atoms): 7,501 s on 16 vCPUs (AMD EPYC).", "r²SCAN+rVV10 relaxation, with the learned potential PET-MAD choosing the steps, 11 runs (150 to 163 atoms): 49 to 842 s each on 16 vCPUs (AMD EPYC, Intel Xeon).", "r²SCAN+rVV10 single point, with a search for lower electronic states, 14 runs (150 to 163 atoms): 83 to 1,057 s each on 16 vCPUs (AMD EPYC, Intel Xeon).", "r²SCAN+rVV10 relaxation of a molecule in the DFT code, with the learned potential PET-MAD choosing the steps, 3 runs (10 to 13 atoms): 21 to 100 s each on 8 vCPUs (AMD EPYC, Intel Xeon).", "r²SCAN+rVV10 single point of a molecule in the DFT code, with a search for lower electronic states, 5 runs (10 to 13 atoms): 26 to 128 s each on 8 vCPUs (AMD EPYC, Intel Xeon).", "r²SCAN+rVV10 search for saddles and their ends in the DFT code, with the learned potential PET-MAD choosing the steps (163 atoms): 2,418 s on 16 vCPUs (AMD EPYC).", "rev-vdW-DF2 single point of a molecule in the DFT code, with a search for lower electronic states, 4 runs (10 to 13 atoms): 19 to 95 s each on 8 vCPUs (AMD EPYC, Intel Xeon).", "RPBE single point of a molecule in the DFT code, with a search for lower electronic states, 4 runs (10 to 13 atoms): 11 to 37 s each on 8 vCPUs (AMD EPYC, Intel Xeon).", "HSE06-D3(BJ) single point of a molecule in the DFT code, with a search for lower electronic states, 4 runs (10 to 13 atoms): 29 to 70 s each on 8 vCPUs (AMD EPYC, Intel Xeon).", "rev-vdW-DF2 single point, with a search for lower electronic states, 3 runs (150 to 153 atoms): 56 to 63 s each on 16 vCPUs (AMD EPYC).", "RPBE single point, with a search for lower electronic states, 3 runs (150 to 153 atoms): 42 to 62 s each on 16 vCPUs (AMD EPYC).", "HSE06-D3(BJ) single point, with a search for lower electronic states, 3 runs (150 to 153 atoms): 15 to 25 s each on one H200.", "rev-vdW-DF2 single points on 4 structures in the DFT code, with a search for lower electronic states (163 atoms): 1,186 s on 16 vCPUs (Intel Xeon).", "RPBE single points on 4 structures in the DFT code, with a search for lower electronic states (163 atoms): 461 s on 16 vCPUs (AMD EPYC).", "HSE06-D3(BJ) single points on 4 structures in the DFT code, with a search for lower electronic states (163 atoms): 82 s on one H100.", "r²SCAN+rVV10 force constants by finite differences in the DFT code, 5 runs (150 to 163 atoms): 397 to 3,060 s each on 16 vCPUs (AMD EPYC, Intel Xeon, Intel Xeon 6975P-C).", "r²SCAN+rVV10 force constants by finite differences in the DFT code, 2 runs (10 to 13 atoms): 507 to 965 s each on 8 vCPUs (AMD EPYC, Intel Xeon).", "search for bound states with the learned potential PET-MAD and D3(BJ) (163 atoms): 475 s on 16 vCPUs (Intel Xeon).", "ωB97M-V single point, with a search for lower electronic states, 2 runs (150 to 153 atoms): 40 to 49 s each on one H200.", "search for low forms with the learned potential PET-MAD and D3(BJ) (153 atoms): 5,844 s on 16 vCPUs (AMD EPYC).", "r²SCAN+rVV10 relaxation of a molecule in the DFT code, with the learned potential OrbMol-v2 choosing the steps, 2 runs (10 to 13 atoms): 20 to 28 s each on 16 vCPUs (AMD EPYC).", "a run of the DFT code that needed more memory, 2 runs (10 to 13 atoms): 31 to 49 s each on 8 vCPUs (AMD EPYC).", "ωB97M-V single point of a molecule in the DFT code, with a search for lower electronic states, 2 runs (10 to 13 atoms): 19 s each on one H200."]}